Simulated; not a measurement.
{"formula": "Lu5Ge3C", "space_group": "P6_3/mcm", "property": "Bader charges", "method": {"name": "r²SCAN, with Bader's analysis of the density", "program": "our DFT code", "known_error": "In our tests on over 100 crystals, our DFT code's and VASP's mean charges of an element differed by 0.01 e in the median, and by about 0.3 e at most, in perchlorates, where our DFT code's match a calculation with all the electrons."}, "notes": ["Sites are numbered by element in the order of the structure's list, and are given only where an element's atoms differ by 0.05 e or more.", "A Bader charge is not an oxidation state: in a salt it's usually smaller, and in an alloy it also counts how the atoms share the space.", "Our own script averages the atoms' charges, and gives any maximum of the density on a bond between two like atoms of a non-metal or metalloid to those atoms.", "Electrons between the atoms, as in an electride, count as an atom's unless the density has a maximum there."], "values": {"mean_charges_e": {"Lu": 1.59, "Ge": -1.94, "C": -2.12}, "charges_of_unlike_sites_e": {"Lu1": 1.49, "Lu2": 1.65}, "mean_basin_volumes_Å3": {"Lu": 15.3, "Ge": 30.5, "C": 16.4}}, "structure": {"cell": {"a": 8.233, "c": 6.282}, "sites": [["Lu", "4d", "1/3", "2/3", 0], ["Lu", "6g", 0.2204, 0, 0.25], ["Ge", "6g", 0.5906, 0, 0.25], ["C", "2b", 0, 0, 0]], "relaxed_in": "r²SCAN", "starting_structure": "a calculated one from the Materials Project"}, "ground_state": {"method": "r²SCAN", "program": "our DFT code", "energy_above_hull_meV_per_atom": 6, "magnetic_order": "none"}, "run_times": {"this_property": ["Our DFT code, r²SCAN single point with Bader charges (18 atoms, 288 k-points): 1.7 min on 4 vCPUs (AMD EPYC)."]}}